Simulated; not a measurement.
{"what": "Decomposition of Mo(PF3)6 in the gas", "formula": "MoP6F18", "about": "The first step by which one uncharged molecule falls into two, in the gas, which competes with atomic layer deposition. Routes of several steps, chains of radicals, reactions between molecules and those on surfaces weren't searched, and any of them can be far faster. The molecule is a precursor, a co-reactant or a possible by-product of a cycle that deposits a conductor, and may never have been made. Formulas show which atoms are joined, and no multiple bonds.", "method": {"program": "Our DFT code, in Gaussian basis sets, with all electrons and scalar relativity (X2C), but for the values that are marked as in plane waves.", "search": "The learned potential OrbMol-v2 searched each species' shapes, conformers and spins. It also ranked the breaking of every bond outside a ring, and the usual eliminations, in which an atom or group moves through a ring of up to six to another that then leaves. It sought the saddles of up to six with low products. DFT followed the loss of each ligand from a metal, and what the potential found likeliest of the rest. Retro-ene steps, those that break two bonds of a ring, and most within one alkyl group weren't searched.", "structures": "The lowest few forms of each low spin, and the saddles, were relaxed in PBE0-D3(BJ), which also gave the harmonic vibrations. That used x2c-TZVPPall on C and H, and the energies' basis on other atoms.", "energies": "Single points on those structures, each with a search for lower electronic states, in x2c-TZVPPall (quadruple zeta from K on) with added diffuse functions, and with no counterpoise correction. Open shells are unrestricted, and so is a singlet where that lowers it. Each species has the spin that is lowest in ωB97M-V, which is the main method, and a saddle has the molecule's. ωB97M(2) is a double hybrid, which can fail badly for a partly filled d shell.", "ωB97M-V in PySCF": "A repeat in a second code, PySCF, on the same structures, in def2-TZVPPD, which has core potentials beyond Kr and otherwise no relativity.", "plane_waves": "Four functionals that are used on metals' surfaces are shown for comparison, and enter no rate. They are PAW single points on the same structures and spins, with 10 Å or more between periodic images, and cutoffs centred on 510 or 570 eV. RPBE has no dispersion, and optB88-vdW is close kin to rev-vdW-DF2, so their agreement shows little.", "thermal_terms": "An ideal gas of rigid rotors with unscaled harmonic vibrations, in one conformer. The entropy of modes under about 100 cm⁻¹ is damped by Grimme's formula. All the methods share these terms, and the spin–orbit shift.", "charges_and_bond_orders": "Intrinsic charges come from our DFT code's own form of intrinsic atomic orbitals, and bond orders are Wiberg–Mayer indices in similar orbitals.", "rates": "A channel with a saddle has transition-state theory's rate, with no tunnelling. One without is a rough ceiling, as no path was calculated: the equilibrium constant, times the rate at which its products would rejoin at every collision of hard spheres 5 Å across. That ceiling and kT/h cap every channel. A barrier to rejoining, a change of spin or the need to line up can make the real rate lower by powers of ten. Each is then slowed to 100 Pa of N2 by Lindemann and Hinshelwood's formula, with strong collisions and harmonic states. They're forward rates alone, and an error of 10 kJ/mol changes one 8-fold at 300 °C. The shared entropies' error can be tenfold too, and isn't in the spread."}, "check_against_measurements": "On 25 measured binding enthalpies of neutral ligands (mostly CO on transition metals, and amines and ethers on group 13), ωB97M-V is off by a mean of 13 kJ/mol (12%), and misses the marks that were set beforehand. Against 5 measured rates of silanes' and aluminium alkyls' eliminations at high pressure, the rates were off by a mean factor of 18.1 in ωB97M-V, 19.8 in PBE0-D3(BJ) and 86.0 in r²SCAN-D4. As free-energy barriers, in ωB97M-V, 8 differences between them of over 0.2 eV (0.68 on average) were 29% off, and 100% had the right sign. So ωB97M-V missed our pass mark (tenfold, with differences under 50% off and 85% right in sign). No transition metal's rate was checked, nor the slowing at low pressure.", "searched": {"starts_of_the_molecule": 32, "channels_ranked_by_the_learned_potential": 4, "saddles_sought": 0, "saddles_that_it_found": 0}, "channels": [{"reaction": "Mo(PF3)6 → Mo(PF3)5 + PF3", "how": "a ligand leaves the metal", "products_less_the_molecule": {"enthalpy_at_298_K_kJ_per_mol": {"ωB97M-V": 180.4, "PBE0-D3(BJ)": 188.4, "r²SCAN-D4": 182.4, "ωB97M(2)": 189.9, "ωB97M-V in PySCF": 183.6}, "agreement": "They agree on its sign, and span 10 kJ/mol, or 5% of ωB97M-V's.", "the_same_in_plane_waves": {"rev-vdW-DF2": 161.9, "r²SCAN+rVV10": 185.6, "optB88-vdW": 162.5, "RPBE": 108.9}, "spin–orbit_shift_within_those_kJ_per_mol (self-consistent two-component PBE0's)": -0.1, "PBE0-D3(BJ)_entropy_at_298_K_and_1_bar_J_per_mol_K": 210}, "ceiling_on_the_forward_rate_at_300_°C": {"log10_per_s_in_100_Pa_of_N2": {"ωB97M-V": 4.4, "PBE0-D3(BJ)": 3.7, "r²SCAN-D4": 4.3, "ωB97M(2)": 3.6}, "in_ωB97M-V": {"at_high_pressure": {"log10_per_s": 4.4, "Arrhenius_energy_kJ_per_mol": 181, "log10_of_the_prefactor_per_s": 21.0}, "log10_of_the_share_of_10_Pa_of_this_reactant_that_this_step_alone_would_split_at_equilibrium": -0.6}}}], "these_channels_together": {"conditions": "10 Pa of the vapour in 100 Pa of N2. In ωB97M-V at 300 °C the fastest is Mo(PF3)6 → Mo(PF3)5 + PF3, which has only a ceiling. It's for single molecules, with no oligomer counted.", "fastest_of_them_at_300_°C": "the same in every method", "log10_of_the_ceiling_on_the_forward_rate_per_s": {"100 °C": {"ωB97M-V": -4.4, "PBE0-D3(BJ)": -5.6, "r²SCAN-D4": -4.7, "ωB97M(2)": -5.8}, "200 °C": {"ωB97M-V": 0.9, "PBE0-D3(BJ)": 0.1, "r²SCAN-D4": 0.7, "ωB97M(2)": -0.1}, "300 °C": {"ωB97M-V": 4.4, "PBE0-D3(BJ)": 3.7, "r²SCAN-D4": 4.3, "ωB97M(2)": 3.6}, "400 °C": {"ωB97M-V": 6.5, "PBE0-D3(BJ)": 6.2, "r²SCAN-D4": 6.5, "ωB97M(2)": 6.1}}, "spread_across_methods_in_powers_of_ten": {"100 °C": 1.3, "200 °C": 1.1, "300 °C": 0.9, "400 °C": 0.5}, "°C_at_which_the_ceiling_on_the_forward_rate_reaches_0.01_per_s": {"ωB97M-V": 140, "PBE0-D3(BJ)": 160, "r²SCAN-D4": 145, "ωB97M(2)": 160}, "°C_at_which_Mo(PF3)6 → Mo(PF3)5 + PF3_alone_would_split_1%_of_10_Pa_of_its_reactant_at_equilibrium": {"ωB97M-V": 215, "PBE0-D3(BJ)": 240, "r²SCAN-D4": 220, "ωB97M(2)": 240}}, "species": [{"species": "Mo(PF3)6", "spin_in_ωB97M-V": "singlet", "spins_relaxed_in_DFT": ["singlet", "triplet"], "in_PBE0-D3(BJ)": {"ligands": [{"ligand": "PF3", "count": 6, "distances_Å": {"Mo–P": [2.347]}, "summed_bond_order": 0.72, "intrinsic_charge_e": 0.11}], "centre's_charge_e": {"intrinsic": -0.68, "Bader": 0.59}, "dipole_moment_D": 0.01, "highest_filled_level_eV": -7.92, "orbital_gap_eV": 6.47, "zero_point_energy_kJ_per_mol": 170.9, "entropy_at_298_K_J_per_mol_K": 776, "atoms_Å": "Mo 0.000 0.000 0.000; F -0.215 1.689 -2.962; P 0.172 0.325 -2.318; F -0.679 -0.594 -3.251; F 1.544 0.132 -3.036; F -3.276 0.077 0.936; P -2.327 -0.090 -0.292; F -3.003 -1.346 -0.915; F -2.991 0.983 -1.213; F 2.990 1.475 -0.510; P 2.327 0.243 0.184; F 3.006 0.399 1.576; F 3.275 -0.853 -0.394; F 0.916 -0.840 3.183; P -0.297 -0.465 2.281; F -1.222 -1.661 2.670; F -0.938 0.605 3.219; F 0.948 -2.829 -1.643; P 0.296 -2.305 -0.325; F -0.918 -3.279 -0.285; F 1.214 -3.074 0.678; F 0.678 2.863 1.649; P -0.171 2.293 0.468; F -1.543 2.908 0.886; F 0.221 3.356 -0.601"}}, {"species": "Mo(PF3)5", "spin_in_ωB97M-V": "singlet", "spins_relaxed_in_DFT": ["singlet", "triplet"], "in_PBE0-D3(BJ)": {"ligands": [{"ligand": "PF3", "count": 4, "distances_Å": {"Mo–P": [2.346]}, "summed_bond_order": 0.74, "intrinsic_charge_e": 0.11}, {"ligand": "PF3", "count": 1, "distances_Å": {"Mo–P": [2.231]}, "summed_bond_order": 1.15, "intrinsic_charge_e": 0.1}], "centre's_charge_e": {"intrinsic": -0.55, "Bader": 0.61}, "atoms_Å": "Mo 0.000 0.000 0.000; F -0.722 -2.959 -1.552; P 0.317 -2.231 -0.651; F 1.588 -2.636 -1.456; F 0.420 -3.311 0.478; F -1.586 3.011 0.407; P -0.277 2.222 0.708; F 0.724 3.319 0.240; F -0.210 2.499 2.248; F 3.000 1.632 0.052; P 2.323 0.245 0.261; F 3.319 -0.588 -0.596; F 2.916 -0.081 1.672; F -0.563 -0.211 -3.254; P 0.108 0.653 -2.131; F -0.504 2.028 -2.568; F 1.494 0.833 -2.840; F -3.178 0.962 -0.727; P -2.325 -0.227 -0.193; F -2.954 -1.335 -1.089; F -3.144 -0.517 1.110"}}, {"species": "PF3", "spin_in_ωB97M-V": "singlet", "in_PBE0-D3(BJ)": {"bond_lengths_Å": {"P–F": [1.57]}, "atoms_Å": "F 0.000 0.000 0.000; P -0.505 -0.450 -1.419; F -0.763 -1.964 -1.078; F -1.989 0.050 -1.281"}}], "relaxed_again_in_plane_waves": {"method": "From the same search, relaxed in rev-vdW-DF2 with the spin held, and with vibrations by finite differences. Its entropy is harmonic, at 1 bar, with softer modes raised to 50 cm⁻¹.", "species": [{"species": "Mo(PF3)6", "in_rev-vdW-DF2": {"spin": "singlet", "entropy_at_298_K_J_per_mol_K": 836, "wavenumbers_cm⁻¹_(imaginary_as_negative)": "15 16 19 19 29 30 49 50 54 67 67 72 72 81 81 166 166 170 193 193 197 197 199 199 201 202 202 212 212 213 317 317 317 341 343 343 357 357 357 361 362 362 406 406 406 471 472 472 481 481 506 792 792 794 806 806 815 815 815 822 826 826 842 842 852 853 856 856 913"}}]}, "run_times": ["search over shapes, conformers and spins, with the learned potential OrbMol-v2 (25 atoms): 74 s on 16 vCPUs (AMD EPYC).", "rev-vdW-DF2 relaxations and vibrations in plane waves, in our DFT code (25 atoms): 1,792 s on 16 vCPUs (AMD EPYC).", "single points in four functionals in plane waves, in our DFT code, 3 runs (21 to 25 atoms): 79 to 171 s each on 16 vCPUs (AMD EPYC).", "PBE0-D3(BJ) relaxations and vibrations, in our DFT code, 2 runs (21 to 25 atoms): 2,394 to 3,882 s each on 16 vCPUs (AMD EPYC).", "single points in four functionals, with PBE0's charges and bond orders, in our DFT code, 2 runs (21 to 25 atoms): 287 to 592 s each on 16 vCPUs (AMD EPYC).", "survey of the ways to fall apart, with the learned potential OrbMol-v2 (25 atoms): 98 s on 16 vCPUs (AMD EPYC).", "PBE0 single points without and with spin–orbit coupling, in our DFT code, 2 runs (21 to 25 atoms): 31 to 32 s each on 16 vCPUs (AMD EPYC).", "search over shapes, conformers and spins, with the learned potential OrbMol-v2, 2 runs (4 to 21 atoms): 14 to 175 s each on 4 vCPUs (AMD EPYC).", "PBE0-D3(BJ) relaxations and vibrations, in our DFT code (4 atoms): 19 s on 4 vCPUs (AMD EPYC).", "single points in four functionals, with PBE0's charges and bond orders, in our DFT code (4 atoms): 13 s on 4 vCPUs (AMD EPYC).", "PBE0 single points without and with spin–orbit coupling, in our DFT code (4 atoms): 4 s on 4 vCPUs (AMD EPYC).", "single points in four functionals in plane waves, in our DFT code (4 atoms): 48 s on 8 vCPUs (AMD EPYC)."]}